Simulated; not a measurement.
{"material": "amorphous Sb₄₉Te₅₁", "family": "selector and phase-change alloys", "design": {"base": "Te", "second": "Sb", "second_percent": 49, "third": null, "third_percent": 0, "fourth": null, "fourth_percent": 0}, "nominal_atomic_percent": {"Sb": 49.0, "Te": 51.0}, "method": "One cell of this glass, which learned potentials quenched from the melt and DFT then relaxed. One cell's values scatter about the glass's. The melts were cooled under a load, which was chosen to bring six trial glasses near their measured densities. So fast a quench leaves more disorder than a real glass has, and the composition may really crystallise or unmix. The cells were relaxed in r²SCAN+rVV10 at one k-point, without spin, first by VASP and then more tightly by our DFT code, which moved this cell's atoms by up to 0.18 Å. The density, the neighbours, the spectrum and HSE06's levels are our DFT code's, of the cells as it left them. The moduli, the formation energy and any dielectric constant are VASP's, of the cells as VASP had left them. A cell counts as relaxed if no force is over 0.15 eV/Å. A learned potential proposes how the ions follow a strain or a field, and directions in which it slides are pinned. That can leave one cell's modulus a fifth too high. The moduli are Voigt's averages, an upper bound. Neighbours are counted within 0.4 Å of the sum of their covalent radii but not across four-membered rings, and their means are over the atoms. The mean bond length averages each kind of bond's median. The formation energy is from the elements' crystals and molecules, whose runs had their own cutoff and k-meshes, with no correction. The electrons' responses are plain r²SCAN's. The spectrum is our DFT code's, of independent electrons on a 2×2×2 mesh, with the empty bands raised by HSE06's shift. Tauc's line is fitted where α is 100,000 to 400,000 per cm. The index is at 1550 nm, from that spectrum alone. The index leaves out the defects' absorption, below the Tauc gap or under 0.25 eV in r²SCAN. A nearly gapless cell's index can be a fifth from the others'. In plain r²SCAN this cell's gap is 0.55 eV at Γ, but 0.34 eV on the spectrum's mesh, so a gap at Γ overstates its band gap.", "check_against_measurements": {"summary": "Against measurements on chalcogenide films and glasses, this method's mean error, and its root-mean-square error in a change, were: density 3% low and 4% (32 cases, and 1 with no value); Young's modulus 14% low and 20% (32 cases); index 7% high and 11% (18 cases); dielectric constant κ 4% high and 24% (8 cases, and 2 with no value); Tauc gap 22% low and 29% (27 cases). Over amorphous materials of all sorts, they were 1% high and 2% for 50 bond lengths, and 1% high and 13% for 53 coordination numbers. Between like materials the Tauc gap did no better than predicting no change. There were too few cases to judge dielectric constant κ. No formation energy or thermal conductivity was compared. The check didn't have our DFT code's relaxation, spectra and levels, so the errors with those are untested.", "properties": {"density": {"bar": "met", "least_change_taken_as_resolved": "10%"}, "Young's modulus": {"bar": "missed, with an error in a change of 20%, against a bar of 13% and 44% for predicting no change", "least_change_taken_as_resolved": "22%"}, "refractive index": {"bar": "missed, with an error in a change of 11%, against a bar of 3.5% and 22% for predicting no change", "least_change_taken_as_resolved": "13%"}, "mean bond length": {"bar": "missed, with an error in a change of 2.7% among films, against a bar of 2% and 22% for predicting no change", "least_change_taken_as_resolved": "4%"}, "mean coordination number": {"bar": "missed, with an error in a change of 13% (15% among films), against a bar of 10% and 69% for predicting no change", "least_change_taken_as_resolved": "17%"}}, "failed": {"Tauc gap, between like materials": "an error in a change of 29%, against a bar of 9% and 24% for predicting no change"}}, "atoms_in_the_cell": {"Sb": 48, "Te": 50}, "density_g_per_cm3": 5.904, "youngs_modulus_gpa": null, "mean_coordination": 2.653, "mean_bond_length_angstrom": 2.894, "formation_energy_ev_per_atom": 0.023, "refractive_index": 5.198, "tauc_gap_ev": 0.666, "bulk_modulus_gpa": null, "shear_modulus_gpa": null, "hse06_gap_between_levels_at_gamma_ev": 0.766, "failures": ["It gave no response to a field. As VASP had left it, its electrons didn't converge along every axis, and its response is left out."], "structure_from_the_learned_potential": {"cubic_cell_side_angstrom": 14.818, "positions_angstrom": {"Sb": [[1.984, 1.484, 9.572], [0.498, 10.12, 10.394], [13.108, 3.726, 5.669], [10.792, 3.878, 13.079], [9.059, 11.845, 8.254], [6.471, 11.434, 3.812], [14.465, 1.755, 13.038], [0.843, 5.716, 2.507], [13.026, 13.988, 5.678], [7.296, 9.138, 7.074], [0.677, 14.362, 4.134], [4.131, 10.99, 12.523], [8.653, 11.476, 12.839], [4.706, 13.6, 4.514], [2.21, 2.737, 0.244], [4.47, 8.6, 14.15], [12.321, 9.655, 7.531], [9.525, 3.595, 9.138], [8.36, 1.461, 4.907], [7.602, 7.956, 0.166], [14.211, 3.362, 9.304], [12.464, 3.588, 1.925], [2.824, 4.533, 11.8], [4.134, 7.794, 3.104], [2.643, 12.902, 7.808], [9.75, 5.272, 2.818], [3.144, 1.668, 2.768], [6.846, 5.6, 11.267], [3.647, 6.952, 7.261], [8.167, 2.709, 13.715], [0.345, 12.523, 12.796], [5.536, 9.68, 10.364], [5.996, 0.72, 0.393], [13.38, 9.587, 0.296], [0.904, 4.047, 6.931], [12.53, 12.052, 13.909], [9.164, 0.005, 10.923], [13.074, 10.532, 3.916], [1.847, 9.821, 14.766], [6.229, 0.322, 8.343], [1.001, 8.127, 12.495], [11.122, 8.799, 1.952], [10.978, 7.444, 6.235], [10.81, 11.78, 5.225], [6.551, 4.842, 5.192], [10.511, 13.14, 2.585], [0.015, 10.242, 6.236], [13.811, 7.835, 9.241]], "Te": [[0.158, 5.292, 11.239], [9.197, 9.303, 4.781], [13.787, 5.566, 0.388], [3.737, 3.774, 9.243], [9.708, 5.817, 10.938], [4.236, 1.869, 13.292], [2.89, 10.033, 8.83], [12.644, 1.358, 7.376], [12.615, 6.713, 4.052], [0.612, 6.972, 6.993], [11.884, 10.588, 11.451], [11.293, 2.105, 10.831], [9.041, 10.535, 0.893], [4.198, 9.197, 5.579], [1.302, 8.628, 2.552], [7.711, 13.786, 2.818], [3.868, 7.301, 11.446], [3.859, 13.979, 1.56], [7.161, 6.731, 3.122], [9.423, 14.399, 13.647], [10.174, 6.668, 0.114], [8.993, 0.39, 7.519], [13.989, 12.612, 2.198], [11.348, 0.739, 3.814], [9.028, 2.719, 1.707], [12.827, 8.082, 12.775], [3.092, 5.433, 0.795], [5.641, 12.605, 7.142], [11.198, 13.035, 9.753], [3.471, 5.3, 4.942], [7.197, 12.405, 10.35], [2.051, 0.946, 6.759], [9.424, 4.066, 5.587], [6.147, 12.497, 13.775], [6.779, 6.358, 7.63], [2.284, 12.059, 4.683], [4.748, 10.408, 1.789], [7.832, 8.678, 12.187], [0.824, 14.662, 14.71], [5.665, 1.934, 6.078], [5.754, 2.741, 2.394], [12.098, 1.609, 14.691], [13.906, 14.5, 11.133], [14.476, 12.467, 8.008], [9.336, 9.091, 9.063], [7.153, 2.675, 10.753], [12.119, 5.058, 8.183], [14.815, 2.689, 3.209], [6.57, 5.169, 14.025], [3.357, 13.981, 10.44]]}}, "structure_relaxed_by_dft": {"cubic_cell_side_angstrom": 15.093, "positions_angstrom": {"Sb": [[1.815, 1.651, 10.277], [0.426, 9.975, 10.984], [13.37, 3.66, 5.716], [11.05, 4.141, 13.031], [9.057, 12.375, 8.272], [6.712, 11.578, 3.954], [14.651, 1.969, 13.651], [0.886, 5.87, 2.515], [13.255, 14.382, 5.443], [7.621, 9.269, 6.685], [0.918, 15.047, 4.405], [4.288, 11.507, 13.176], [9.189, 11.651, 12.912], [4.974, 13.733, 4.828], [2.485, 2.755, 0.518], [4.741, 9.177, 14.838], [12.726, 9.586, 7.67], [9.601, 3.632, 9.203], [8.025, 1.452, 5.022], [7.888, 8.164, 14.997], [14.307, 3.424, 9.439], [12.6, 3.97, 2.136], [2.627, 3.964, 11.917], [4.222, 7.823, 3.392], [2.422, 13.278, 8.001], [9.948, 5.258, 2.423], [3.427, 1.619, 3.015], [6.991, 5.879, 11.287], [3.61, 6.995, 7.398], [8.445, 2.954, 13.667], [0.332, 13.065, 13.325], [5.14, 9.919, 10.88], [6.288, 0.562, 0.526], [13.7, 9.281, 14.725], [0.83, 4.042, 7.128], [13.009, 12.1, 14.678], [9.363, 0.003, 11.182], [13.34, 10.495, 3.902], [1.995, 9.989, 0.074], [6.236, 0.46, 8.596], [1.361, 8.088, 13.018], [11.636, 8.691, 1.625], [11.317, 7.436, 6.326], [11.259, 11.92, 5.34], [6.706, 5.1, 5.132], [10.797, 13.133, 2.674], [0.038, 10.313, 6.236], [14.11, 7.795, 9.597]], "Te": [[0.108, 5.278, 11.439], [9.739, 9.287, 4.681], [13.992, 5.729, 0.442], [3.62, 3.695, 9.313], [9.784, 6.011, 10.832], [4.501, 1.915, 13.84], [2.663, 10.235, 9.299], [12.78, 1.258, 7.379], [13.012, 6.583, 4.254], [0.644, 6.945, 7.26], [11.729, 11.108, 11.4], [11.405, 2.183, 10.955], [9.554, 10.485, 0.807], [4.024, 9.299, 5.824], [1.17, 8.762, 2.503], [8.007, 13.732, 2.738], [3.949, 7.555, 12.006], [4.139, 14.279, 1.704], [7.069, 7.073, 3.171], [10.188, 14.268, 13.717], [10.372, 6.686, 14.972], [8.963, 0.574, 7.733], [14.294, 12.549, 2.179], [11.492, 0.629, 3.574], [9.072, 2.774, 1.398], [12.365, 8.402, 12.431], [3.206, 5.519, 0.926], [5.691, 12.888, 7.498], [11.314, 13.515, 9.727], [3.463, 5.428, 5.054], [7.488, 12.699, 10.651], [1.921, 0.859, 6.863], [9.416, 3.943, 5.264], [6.532, 12.911, 14.044], [7.212, 6.602, 7.541], [2.474, 12.438, 4.899], [4.659, 10.715, 2.205], [7.821, 8.857, 12.264], [0.664, 15.087, 0.222], [5.615, 2.138, 6.418], [6.089, 2.662, 2.623], [12.082, 2.06, 14.974], [14.093, 15.007, 11.727], [14.626, 12.579, 7.881], [9.331, 9.554, 8.906], [7.151, 3.005, 10.706], [12.293, 5.063, 8.266], [0.168, 2.792, 3.477], [6.835, 5.266, 14.071], [3.256, 14.407, 10.68]]}}, "structure_as_vasp_had_left_it": {"cubic_cell_side_angstrom": 15.096, "positions_angstrom": {"Sb": [[1.789, 1.656, 10.262], [0.434, 9.986, 10.955], [13.345, 3.676, 5.712], [11.011, 4.166, 13.04], [9.097, 12.353, 8.283], [6.743, 11.574, 3.94], [14.662, 1.946, 13.615], [0.86, 5.878, 2.54], [13.26, 14.438, 5.402], [7.61, 9.291, 6.761], [0.976, 15.07, 4.377], [4.264, 11.496, 13.154], [9.194, 11.628, 12.943], [5.009, 13.738, 4.825], [2.462, 2.738, 0.544], [4.763, 9.16, 14.812], [12.723, 9.644, 7.644], [9.575, 3.611, 9.214], [7.995, 1.426, 5.053], [7.936, 8.152, 15.048], [14.271, 3.447, 9.447], [12.649, 3.815, 2.062], [2.584, 3.975, 11.928], [4.249, 7.777, 3.355], [2.433, 13.287, 7.994], [10.027, 5.198, 2.485], [3.443, 1.575, 3.027], [6.991, 5.906, 11.324], [3.632, 7.01, 7.386], [8.413, 2.947, 13.673], [0.351, 13.021, 13.259], [5.15, 9.915, 10.859], [6.279, 0.531, 0.499], [13.738, 9.255, 14.836], [0.81, 4.058, 7.129], [13.035, 12.077, 14.658], [9.36, 15.069, 11.196], [13.324, 10.588, 3.888], [2.018, 10.002, 0.068], [6.218, 0.435, 8.644], [1.354, 8.1, 13.006], [11.647, 8.754, 1.765], [11.279, 7.506, 6.306], [11.275, 12.059, 5.323], [6.704, 5.068, 5.151], [10.806, 13.206, 2.623], [0.044, 10.339, 6.201], [14.106, 7.817, 9.549]], "Te": [[0.076, 5.32, 11.432], [9.669, 9.325, 4.703], [14.013, 5.677, 0.428], [3.595, 3.72, 9.322], [9.794, 6.0, 10.854], [4.49, 1.947, 13.852], [2.681, 10.237, 9.266], [12.75, 1.294, 7.364], [12.893, 6.66, 4.159], [0.631, 6.971, 7.234], [11.764, 11.067, 11.476], [11.39, 2.18, 10.979], [9.564, 10.525, 0.781], [4.073, 9.292, 5.777], [1.199, 8.774, 2.513], [8.001, 13.765, 2.726], [3.946, 7.549, 11.988], [4.134, 14.246, 1.693], [7.098, 6.983, 3.137], [10.179, 14.247, 13.748], [10.433, 6.686, 15.071], [8.95, 0.546, 7.771], [14.312, 12.62, 2.155], [11.476, 0.705, 3.568], [9.056, 2.737, 1.416], [12.407, 8.402, 12.515], [3.18, 5.507, 0.94], [5.694, 12.879, 7.498], [11.334, 13.499, 9.756], [3.455, 5.42, 5.051], [7.488, 12.677, 10.636], [1.895, 0.878, 6.876], [9.401, 3.91, 5.327], [6.507, 12.944, 13.974], [7.168, 6.603, 7.572], [2.499, 12.452, 4.902], [4.688, 10.695, 2.191], [7.828, 8.846, 12.296], [0.736, 15.061, 0.136], [5.587, 2.122, 6.46], [6.118, 2.637, 2.629], [12.074, 1.988, 14.922], [14.089, 14.982, 11.692], [14.63, 12.603, 7.855], [9.395, 9.52, 8.938], [7.127, 3.009, 10.733], [12.264, 5.078, 8.252], [0.201, 2.816, 3.514], [6.84, 5.283, 14.111], [3.261, 14.43, 10.686]]}}, "electronic_dielectric_constant": null, "notes_on_the_results": {"why_null": "Values of youngs_modulus_gpa, bulk_modulus_gpa and shear_modulus_gpa that aren't known to be sound are left out."}, "run_times": ["melt and quench on a learned NEP in LAMMPS, and an anneal on PET-MAD-S 1.6, 6 runs (98 to 102 atoms): 730 to 1,007 s each on 4 vCPUs (Intel Xeon).", "r²SCAN+rVV10 relaxation in our DFT code, 6 runs (98 to 102 atoms): 75 to 240 s each on 8 vCPUs (AMD EPYC, Intel Xeon).", "r²SCAN optical spectrum and HSE06 levels in our DFT code, 6 runs (98 to 102 atoms): 126 to 268 s each on 16 vCPUs (AMD EPYC, Intel Xeon)."]}